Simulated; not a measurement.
{"formula": "TbBiI6", "space_group": "C2", "property": "refractive index and optical absorption", "method": {"name": "r²SCAN+rVV10 by independent particles, moved to HSE06's gap, without excitons, local fields, phonons or spin–orbit coupling", "program": "our DFT code", "known_error": "We have no test with 4f electrons held in the core, and in our tests on 54 other crystals with direct gaps over 1.2 eV, it missed the refractive index measured below the gap by 3% on average."}, "notes": ["The onsets share the error of HSE06's gap. In our tests on 56 compounds of Tl, Pb or Bi, HSE06 without spin–orbit coupling missed the measured gap by 0.5 eV on average, and was usually too wide.", "Coordinates of k are in the reciprocal axes of the conventional cell.", "The remaining notes are on the crystal's structure and ground state.", "Tb is calculated as trivalent, with its 4f electrons held in the core, so their moment and levels are left out. Its PAW file is pslibrary's, regenerated with an added f projector that was set by agreement with VASP.", "Without spin–orbit coupling, the gap in r²SCAN+rVV10 of a compound of Pb, Bi or Po can be far wider than the real one, as it is in PbTe and Bi₂Te₃.", "With spin–orbit coupling a gap in r²SCAN+rVV10 is usually too narrow, so it needn't be nearer the real one than the gap without.", "The ground state's values with spin–orbit coupling are our DFT code's without it, plus the changes that VASP finds in r²SCAN, since our DFT code can't add it with our PAW files that hold 4f electrons in the core."], "caution": "Some of these results are doubtful; see the notes after them.", "structure": {"cell": {"a": 7.546, "b": 13.063, "c": 7.416, "beta": 109.65}, "sites": [["Tb", "2a", 0, 0, 0], ["Bi", "2a", 0, 0.3333, 0], ["I", "4c", 0.2441, 0.164, 0.2562], ["I", "4c", 0.2446, 0.9991, 0.748], ["I", "4c", 0.2487, 0.837, 0.2527]], "relaxed_in": "r²SCAN+rVV10", "starting_structure": "a calculated one from the Open Quantum Materials Database"}, "values": {"refractive_index_at_long_wavelengths": 2.32, "electronic_permittivity": 5.38, "refractive_index_at_589_nm": 2.49, "refractive_index_at_589_nm_by_polarisation": {"perpendicular to the ab plane": 2.44, "along b": 2.51, "along a": 2.51}, "birefringence_at_long_wavelengths": 0.046, "birefringence_at_589_nm": 0.065, "abbe_number": 10, "onset_of_direct_absorption_at_1_per_μm_eV": 3.68, "onset_above_band_gap_eV": 0.2, "onset_of_direct_absorption_at_10_per_μm_eV": 3.75, "direct_absorption_at_589_nm_per_μm": 0, "efficiency_of_an_ideal_solar_cell_0.5_μm_thick_by_direct_absorption_percent": 0.6}, "ground_state": {"method": "r²SCAN+rVV10", "program": "our DFT code", "energy_above_hull_meV_per_atom": 4, "magnetic_order_without_4f_moments": "none"}, "notes_on_the_results": {"notes": ["Every transition is moved up by 0.50 eV, which makes the least direct gap 3.67 eV, as in HSE06. The band gap in HSE06 is 3.49 eV, and without phonons nothing is absorbed between the two.", "The transition across r²SCAN+rVV10's least direct gap, at the zone-boundary point k = (0, 1, 0), is weak: its Kane energy 2|p|²/m is 0.08 eV, as a mean over polarisations. The first transition at that point whose mean Kane energy is 1 eV or more lies 0.24 eV higher. But absorption is strong just above that gap, so the transition across the least direct gap doesn't describe the edge.", "The polarisations' onsets lie close together: their spread, from where one reaches 1 per μm to where all do, is 0.07 eV.", "Up to 11 eV, the mean ε₂, smoothed by 0.1 eV, has peaks of 13 at 4.1 eV and 4.5 at 7.6 eV.", "Local fields would lower the index and the absorption most for light polarised perpendicular to its layers. In our tests on four layered semiconductors, that index less the one within the layers was 0.2 to 0.6 too high, so a large birefringence may be half the real one, and a small one many times too small or of the wrong sign. If p, d or f levels of Bi and I form a band edge, spin–orbit coupling mixes them, which can brighten a weak or forbidden transition, though not one that parity forbids. The 4f electrons of Tb are held in the core, so every transition from or to them is missing, and the real crystal can absorb light below these onsets.", "Spin–orbit coupling, which is left out, narrows the least direct gap by an estimated 1.01 eV, and may move the onsets by as much. The Abbe number would be lower, with the edge so near to blue light. A solar cell's efficiency could be far from this one.", "The remaining notes are on the crystal's structure and ground state.", "The ground state's band edges weren't searched for again with spin–orbit coupling, so its gap with that may be too wide."]}, "run_times": {"this_property": ["Our DFT code, HSE06 single point with band energies (8 atoms, 3×3×3 k-mesh, bands at 9 k-points): 2.8 min on 16 vCPUs (Intel Xeon).", "Our DFT code, r²SCAN+rVV10 single point with independent-particle optics (8 atoms, 60 k-points, 127 bands, k·p interpolation between the k-points): 48 s on 4 vCPUs (AMD EPYC).", "Our DFT code, r²SCAN+rVV10 single point with independent-particle optics (8 atoms, 60 k-points, 1 k-point for the optics, 28 empty bands): 33 s on 4 vCPUs (AMD EPYC).", "Together these used 50 vCPU-minutes."]}}